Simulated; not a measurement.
{"formula": "LaCuSe2", "space_group": "P2_1/c", "property": "pair of antisites", "of": {"defect": "Cu and La on each other's sites", "ends_as": "another defect, in which an exchanged atom lies far from the site that it was given", "charge": 0}, "method": {"name": "r²SCAN supercell, relaxed in a fixed cell", "program": "dft", "known_error": "It wasn't checked against measurement; in our tests larger cells changed it by up to 0.52 eV, and may change it by more where the two atoms aren't neighbours or leave their sites."}, "notes": ["Two nearby atoms of unlike elements, from among Cu and La, were exchanged in a supercell of 64 atoms that repeats every 12.0 Å, and all atoms were relaxed in the fixed cell.", "Only the neutral defect was calculated, though in a crystal with a gap a charged one may cost less.", "The remaining notes are on the crystal's structure and ground state.", "r²SCAN puts Cu's and Ag's filled d levels too high, so such a compound's gap is typically 0.6 to 1.1 eV too narrow, and can close."], "values": {"energy_to_exchange_two_nearby_atoms_eV": 3.67}, "structure": {"cell": {"a": 6.853, "b": 7.596, "c": 7.24, "beta": 97.26}, "sites": [["La", "4e", 0.191, 0.0503, 0.2999], ["Cu", "4e", 0.4314, 0.6571, 0.452], ["Se", "4e", 0.0901, 0.7249, 0.4985], ["Se", "4e", 0.4088, 0.1144, 0.7229]], "relaxed_in": "r²SCAN", "starting_structure": "a measured one from the Crystallography Open Database"}, "ground_state": {"method": "r²SCAN", "program": "dft", "energy_above_hull_meV_per_atom": 0, "magnetic_order": "none"}, "notes_on_the_results": {"notes": ["The cheapest pair that stays exchanged is Cu–La (4.50 Å), whose exchange takes 3.67 eV.", "The exchanged Cu ends 1.6 Å from the site that it was given, so the energy is that of what the swap turns into, and not of a plain pair of antisites. The distances that shorten by 0.4 Å or more, to under 3.6 Å, are 3 Cu–Se from 3.02 to 2.36 Å, 2 Cu–Cu from 3.53 to 2.51 Å and 1 La–Se from 3.89 to 3.05 Å. In all, 1 Cu and 1 La move by 0.7 to 1.6 Å.", "The crystal's gap in r²SCAN is 1.20 eV, and the swap leaves no level deep in it, and no free electrons or holes.", "A learned potential (PET-OMat) gave DFT its first guesses. It also pushed the atoms around this pair to look for other minima, and the lowest that it reached in that way led DFT to the form that counts. Also relaxed: Cu–La (4.97 Å), 0.05 eV higher; Cu–La (4.50 Å) from its first guess, 0.19 eV higher; Cu–La (5.05 Å), 0.23 eV higher. Cu–La (3.45 Å), Cu–La (3.55 Å), Cu–La (3.52 Å) and Cu–La (3.70 Å) don't count, since on relaxing one of the two atoms goes back to its own site. But the exchange of Cu–La (3.45 Å) then leaves another defect, with an atom of Cu 1.5 Å from the nearest Cu site. That takes only about 0.4 eV, on the relaxation's k-points and with no further check, so the crystal may disorder more easily than its swap suggests."]}, "run_times": {"this_property": ["The learned potential PET-OMat, relaxations of a supercell with an antisite pair, 2 runs (64 atoms): 53 s (4 defect positions) and 80 s (3 defect positions) on 16 vCPUs (AMD EPYC).", "r²SCAN relaxation in a fixed cell, 10 runs (64 atoms, 4 k-points): from 29 s (5 steps) to 3.3 min (22 steps) on 16 vCPUs (AMD EPYC), summing to 17 min.", "r²SCAN single point, 20 runs (64 atoms): from 37 s to 59 s (both of those: 4 k-points, spin-polarised) on 16 vCPUs, summing to 16 min.", "r²SCAN single point, 2 runs (16 atoms): 15 s (16 k-points) and 25 s (48 k-points) on 4 vCPUs (AMD EPYC).", "Together these used 9.5 vCPU-hours.", "Its runs, timed or not, include those on the perfect crystal."]}}